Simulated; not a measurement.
{"formula": "ZrCl4", "space_group": "P2/c", "property": "relaxed structure and ground state", "method": {"name": "optB88-vdW", "program": "VASP 6.6.1", "in_general": "The crystal is relaxed with density functional theory in VASP, a plane-wave PAW code, using optB88-vdW, a nonlocal van der Waals functional, with spin. DFT starts from a learned potential's guess (PET-MAD or PET-OMat) where that lies near the starting structure, and from the starting structure too where the guess goes far. A few collinear magnetic orders are tried wherever a moment survives, and the relaxation keeps the starting symmetry unless such an order lowers it. All this is at 0 K, for perfectly ordered crystals, without zero-point energy, spin–orbit coupling or a Hubbard U. VASP gives the energies, forces and stresses, and our own optimiser moves the atoms and the cell, with the stress corrected for the finite cutoff.", "caveats": ["A structure of 1931 has it as cubic. This is the accepted monoclinic one, with chains of octahedra."]}, "structure": {"cell": {"a": 6.309, "b": 7.367, "c": 6.231, "beta": 109.07}, "sites": [["Zr", "2e", 0, 0.1676, 0.25], ["Cl", "4g", 0.2318, 0.1096, 0.9975], ["Cl", "4g", 0.258, 0.3689, 0.4864]], "relaxed_in": "optB88-vdW", "starting_structure": "a measured one from the Crystallography Open Database", "before_relaxation": {"space_group": "P2/c", "cell": {"a": 6.361, "b": 7.407, "c": 6.256, "beta": 109.3}, "sites": [["Zr", "2e", 0, 0.1641, 0.25], ["Cl", "4g", 0.2263, 0.1076, 0.9978], ["Cl", "4g", 0.2552, 0.3629, 0.4795]]}}, "values": {"volume_Å3_per_atom": 27.37, "density_g_per_cm3": 2.83, "formation_energy_eV_per_atom": -2.075, "band_gap_eV": 3.46, "least_direct_gap_eV": 3.48, "magnetic_order": "none"}, "measured": ["Measured at an unlisted temperature: a = 6.361 Å, b = 7.407 Å, c = 6.256 Å and β = 109.30° (Krebs, Zeitschrift für anorganische und allgemeine Chemie 378, 263, 1970; COD 1537550). The relaxed volume is 1.6% smaller. In the measured cell, the relaxed fractional coordinates put every atom within 0.06 Å of its measured place."], "notes_on_the_results": {"notes": ["Relaxed ZrCl₄: space group P2/c, 10 atoms in the primitive cell, 27.37 Å³ per atom, 2.83 g/cm³", "Neighbours: Zr has 6 Cl (2 at 2.33, 2 at 2.51 and 2 at 2.69 Å) [ZrCl₆ octahedron, uneven bonds, angles 80 to 101°]. Cl1 has 2 Zr at 2.51 and 2.69 Å (100° apart). Cl2 has 1 Zr at 2.33 Å. The shortest Zr–Zr distance is 3.98 Å.", "The strongest bonds, judged by their lengths, form chains, and the shortest contact between those is Cl–Cl at 3.57 Å.", "Formation energy: −2.075 eV per atom, from hcp Zr (space group P6_3/mmc) and Cl₂ molecules.", "Magnetism: no moments survive from a start with parallel spins.", "Band gap (optB88-vdW): 3.46 eV, indirect, from Γ to a point near k = (0.34, 0, −0.47). The least direct gap is 3.48 eV, at a point near k = (0.36, 0, −0.44). Here k is in the reciprocal axes of the conventional cell."]}, "run_times": {"this_calculation": ["VASP, optB88-vdW single point (10 atoms, 16 k-points, spin-polarised, light settings): 48 s on 16 vCPUs (Intel Xeon).", "The learned potential PET-OMat, finite-difference Hessian to precondition DFT's relaxation, 2 runs (10 atoms): 8 to 11 s each on 4 vCPUs.", "VASP, optB88-vdW relaxation, 2 runs (10 atoms): 2.9 min (72 k-points, 3 steps) and 3.8 min (16 k-points, 6 steps) on 16 vCPUs (Intel Xeon).", "VASP, optB88-vdW single point with band energies (10 atoms, 45 k-points, bands at 147 k-points): 3.5 min on 16 vCPUs (AMD EPYC).", "Together these used 3.0 vCPU-hours."]}}